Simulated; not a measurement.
{"step": "CH2CCH2* → CH2CCH* + H*", "face": "Ir(111)", "about": "Part of a network of reactions for the thermal atomic layer deposition of Ir on itself. The slab was cut from the crystal at rev-vdW-DF2's lattice (a = 3.859 Å), and is 11.1 Å thick, with its lowest 67% of atoms held. In rev-vdW-DF2's tests of this slab with Cl, CO and an adatom, a finer k-mesh than the energies' moved an energy of adsorption by up to 0.02 eV (1.0%), a wider cell (where the site was the same) by 0.05 eV (2.3%), and more held layers by 0.06 eV (2.9%), where the percentages are of those energies' mean size.", "method": "Plane-wave PAW DFT in our DFT code. rev-vdW-DF2 made the structures and vibrations, from starts that learned potentials proposed, and r²SCAN+rVV10, optB88-vdW and RPBE are single points on those structures. optB88-vdW is close kin to rev-vdW-DF2, so their agreement shows little, and RPBE has no dispersion, so it binds large fragments too weakly. A star marks what is adsorbed. Each fragment is alone in its cell on a clean face, where a film that grows is crowded and rough. Energies are electronic, with no zero-point energy unless they say so. The slab is Ir96, with its lowest 64 atoms held, in a cell of 1.03 nm² by 27.5 Å, with a dipole correction. Its k-mesh is 2×2 shifted for structures and 3×3 shifted for energies, which are extrapolated from a Gaussian smearing of 0.2 eV. Each energy had a search for lower electronic states. rev-vdW-DF2's also tested for a magnet, and the other methods have spin only where it found one. Wavenumbers are with the slab held still, so by the reduced mass the stretch of a bond to one of its atoms is too low, by up to about half where that atom is much the lighter. Reactants and products are each at their lowest found, and apart, from runs that aren't among those timed here. Free molecules and solids were relaxed in rev-vdW-DF2 too, in cells and meshes of their own, and each method has one cutoff for them and the slab. Atoms count as bonded within 1.22 times the sum of their covalent radii plus 0.1 Å, and hollows of different stacking aren't told apart.", "search": "The learned potential PET-MAD began 18 scans and 40 guesses with the bonds half made, and refined the lowest, which it also tried at 24 other places. Another learned potential climbed from 32 copies of the lowest tops. DFT tried 1 of the lowest paths, and a lower one may exist. Moves between sites and conformers are taken to be faster than the step. One calculator jumped between all these structures, which is the likely cause of any warning on its trajectory's energy.", "known_errors": ["Against 15 barriers of small molecules on Ru, Rh, Ir and NiAl, derived from measurements (three are those of functionals that match molecular beams, one of them RPBE), the mean absolute error was 0.41 eV (46% of the mean size) in rev-vdW-DF2, 0.50 (55%) in r²SCAN+rVV10, 0.35 (39%) in optB88-vdW and 0.16 (18%) in RPBE. On average rev-vdW-DF2 put the 7 from the gas 0.56 eV (77%) too low, the 5 splittings on the surface 0.29 eV (31%) too low and the 3 recombinations 0.28 eV (22%) too high. In rev-vdW-DF2, 29 differences between them of over 0.2 eV (0.87 on average) were 58% off, and 86% had the right sign. So rev-vdW-DF2 missed our pass mark (0.2 eV and 25%, with differences under 50% off and 85% right in sign). RPBE met it. Trends between faces are barely tested. No measured case had a halogen, a precursor or a large ligand, or was on Mo or a silicide.", "A random 162 steps were searched again on PET-MAD alone, about three times as hard and from another seed. In rev-vdW-DF2 its top was over 0.1 eV lower (about 14% of a typical barrier) in 24, and that much higher in 11. Only 10 of the lower ones were converged saddles that lead to the products, and those were at most 0.5 eV lower.", "As a test of the program alone, VASP made r²SCAN+rVV10 single points on the same structures for 1099 steps of smaller fragments without spin. Its barriers differed from our DFT code's by a mean 0.004 eV (0.6% of their mean size), and by at most 0.03."], "outcome": "The top is a saddle that was converged on DFT's forces, with a negative curvature along its mode. DFT relaxations from its two sides gave the structures before and after it. Those could stop at 0.05 eV/Å, so either may be a shelf and no true minimum.", "top_above_the_reactants_eV": {"rev-vdW-DF2": 0.41, "r²SCAN+rVV10": 0.37, "optB88-vdW": 0.5, "RPBE": 0.47, "range": "0.13 eV, 30% of their mean size (0.13 eV without RPBE)"}, "top_above_the_free_molecule_eV": {"rev-vdW-DF2": -2.25, "r²SCAN+rVV10": -2.65, "optB88-vdW": -2.01, "RPBE": -1.1, "range": "1.55 eV, 77% of their mean size (0.64 eV without RPBE)", "signs": "agree"}, "reaction_energy_eV": {"rev-vdW-DF2": -0.16, "r²SCAN+rVV10": -0.2, "optB88-vdW": -0.1, "RPBE": -0.1, "range": "0.10 eV, 71% of their mean size (0.10 eV without RPBE)", "signs": "agree"}, "rates": {"about": "By transition-state theory, at kT/h over the highest in free energy of the top and the two sides, with no tunnelling, diffusion or count of equivalent paths. Where two fragments meet, a constant is per site, and is to be multiplied by both coverages. The adsorbate's atoms vibrate harmonically on a rigid slab, with imaginary modes and those under 50 cm⁻¹ raised to that, which understates the entropy of what is loosely bound.", "°C": [200, 300, 400], "forward": {"rev-vdW-DF2_zero_point_change_to_the_top_eV": -0.13, "rev-vdW-DF2_prefactor_over_the_top_at_300_°C_per_s": "3.8e+12", "log10_rate_constant_per_s": {"rev-vdW-DF2": [9.6, 10.2, 10.6], "r²SCAN+rVV10": [10.0, 10.5, 10.8], "optB88-vdW": [8.6, 9.3, 9.8], "RPBE": [8.9, 9.6, 10.1], "range": [1.4, 1.2, 1.0], "range_without_RPBE": [1.4, 1.2, 1.0]}}, "backward": {"rev-vdW-DF2_zero_point_change_to_the_top_eV": -0.01, "rev-vdW-DF2_prefactor_over_the_top_at_300_°C_per_s": "5.6e+12", "log10_rate_constant_per_s": {"rev-vdW-DF2": [6.8, 7.8, 8.6], "r²SCAN+rVV10": [6.7, 7.8, 8.5], "optB88-vdW": [6.4, 7.5, 8.3], "RPBE": [6.7, 7.8, 8.5], "range": [0.4, 0.3, 0.3], "range_without_RPBE": [0.4, 0.3, 0.3]}}, "from_the_gas": {"about": "Of an ideal gas that is trapped at every collision, and then either leaves or takes this step, on 15 sites a nm².", "collisions_per_site_and_s_at_10_Pa": [13000.0, 12000.0, 11000.0], "log10_chance_per_collision": {"rev-vdW-DF2": [0.0, 0.0, 0.0], "r²SCAN+rVV10": [0.0, 0.0, 0.0], "optB88-vdW": [0.0, 0.0, 0.0], "RPBE": [0.0, 0.0, 0.0], "range": [0.0, 0.0, 0.0], "range_without_RPBE": [0.0, 0.0, 0.0]}}}, "in_rev-vdW-DF2": {"apart": {"CH2CCH2*": "C to 1 Ir (×2); C to 2 Ir", "CH2CCH*": "C to 2 Ir (×2); C to 1 Ir", "H*": "H to 1 Ir"}, "along_the_path": {"before": {"eV_against_the_top_on_the_structures_mesh": -0.38, "parting_C5–H6_Å": 1.1, "bonded": "C to 1 Ir (×2); C to 2 Ir"}, "top": {"eV_against_the_top_on_the_structures_mesh": 0.0, "parting_C5–H6_Å": 1.45, "bonded": "C to 1 Ir; C to 2 Ir (×2); H to 1 Ir"}, "after": {"eV_against_the_top_on_the_structures_mesh": -0.49, "parting_C5–H6_Å": 2.81, "bonded": "C to 1 Ir; C to 2 Ir (×2); H to 2 Ir"}}, "at_the_top": {"bonds_to_the_slab_Å": {"C1–Ir(s)": [2.16], "C4–Ir(s)": [2.01, 2.25], "C5–Ir(s)": [2.14, 2.19], "H6–Ir(s)": [1.67]}, "own_bonds_Å": {"C1–H2": 1.1, "C1–H3": 1.1, "C1–C4": 1.47, "C4–C5": 1.43, "C5–H7": 1.09}, "bader_charge_e": -0.27, "bader_charges_e": {"C1": -0.08, "H2": 0.04, "H3": 0.05, "C4": -0.19, "C5": -0.21, "H6": 0.03, "H7": 0.09}, "work_function_eV": {"clean": 5.75, "with_it": 5.04}, "d_band_centre_of_the_bonded_atoms_when_clean_eV": -2.13, "largest_move_of_a_slab_atom_Å": 0.18, "wavenumbers_cm-1": "748i 198 266 319 384 463 516 571 624 707 883 939 981 1051 1116 1295 1395 1902 2961 3034 3035", "structure_Å": "C1 0.00 0.00 2.13; H2 -0.91 0.22 2.71; H3 0.91 0.38 2.61; C4 0.11 -1.37 1.61; C5 -0.66 -2.55 1.76; H6 0.11 -3.78 1.83; H7 -1.33 -2.76 2.61; Ir(s) -0.08 0.84 0.13; Ir(s) 1.36 -1.58 0.04; Ir(s) -1.51 -1.57 0.06; Ir(s) -0.08 -3.95 0.17"}}, "notes": ["No barrier was sought between the gas and its adsorbed state."], "run_times": ["a search for a fragment's poses with the learned potential PET-MAD (103 atoms): 678 s on 16 vCPUs (AMD EPYC).", "a search for a step's saddles with the learned potential PET-MAD (103 atoms): 839 s on 16 vCPUs (Intel Xeon).", "rev-vdW-DF2 search for a saddle and its ends in our DFT code, with the learned potential PET-MAD choosing the steps (103 atoms): 894 s on 16 vCPUs (AMD EPYC).", "rev-vdW-DF2 relaxation of a slab in our DFT code (96 atoms): 58 s on 16 vCPUs (AMD EPYC).", "rev-vdW-DF2 single point on a slab in our DFT code, with a search for lower electronic states, 3 runs (96 to 103 atoms): 30 to 659 s each on 16 vCPUs (AMD EPYC).", "r²SCAN+rVV10 single point on a slab in our DFT code, with a search for lower electronic states, 2 runs (96 to 103 atoms): 206 to 340 s each on 16 vCPUs (AMD EPYC).", "optB88-vdW single point on a slab in our DFT code, with a search for lower electronic states, 2 runs (96 to 103 atoms): 52 to 176 s each on 16 vCPUs (AMD EPYC, Intel Xeon).", "RPBE single point on a slab in our DFT code, with a search for lower electronic states, 2 runs (96 to 103 atoms): 39 to 79 s each on 16 vCPUs (AMD EPYC).", "searches for saddles and their ends with a learned potential, and not DFT (103 atoms): 17 s on one shared H100.", "rev-vdW-DF2 force constants of an adsorbate by finite differences in our DFT code, 2 runs (103 atoms): 563 to 743 s each on 16 vCPUs (AMD EPYC)."]}